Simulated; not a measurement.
{"formula": "Sr2Au5Zn2", "space_group": "P4/mmm", "property": "optical response and colour of a metal", "method": {"name": "r²SCAN", "program": "dft", "known_error": "In our tests on 21 metals, its reflectance near 633 nm missed the measured one by 4 percentage points in the median, but by 19 to 28 in copper, TiN and AuAl₂, and in an earlier test by 38 in VN."}, "notes": ["The spectrum is that of independent particles, without local fields or spin–orbit coupling. The free electrons' damping isn't calculated, but taken as 0.1 eV. The transitions between bands are smeared by 0.1 eV, and their lifetimes, which would smooth peaks and dips, are left out.", "A reflectance is a flat surface's at normal incidence, and the colour is that of its mirror reflection in daylight. They and ε are means over polarisations. The film is free-standing and has that mean ε, and the sunlight is AM1.5G. The sphere is far smaller than the wavelength, and a value for a range is a mean over photon energy. The dip is the lowest clear local minimum from 390 to 750 nm, and its place is only rough.", "r²SCAN puts the filled d bands of Au too high, so any transitions from them begin too low, in a true metal by some tenths of an eV.", "The lowest plasmon is taken as the first energy at which ε₁ rises through zero with an ε₂ under 2, or under 5 if that zero is sharp. The strongest peak of energy loss can lie far higher. Over 8 eV ε₁ often grazes zero, so the plasmon can be many eV wide, and another zero could have counted. Its energy hasn't been tested against measurement."], "values": {"unscreened_plasma_energy_of_free_electrons_eV": 5.49, "least_unscreened_plasma_energy_over_polarisations_eV": 4.79, "polarisation_of_plasmon_and_onset": "across c", "lowest_plasmon_eV": 10.23, "interband_onset_eV": null, "reflectance_percent": {"450 nm": 71, "550 nm": 67, "633 nm": 64, "650 nm": 66}, "permittivity_at_633_nm": {"ε1": -9.3, "ε2": 14}, "dip_in_reflectance": {"wavelength_nm": 600, "reflectance_percent": 63}, "interband_ε2": {"0.5 eV": 52, "0.75 eV": 42, "1 eV": 38, "1.25 eV": 33, "1.5 eV": 22, "2 eV": 14, "3 eV": 4.6, "5 eV": 4.1}, "plasmonic_quality_−ε1/ε2_at_633_nm": 0.66, "colour_CIELAB": {"L*": 85, "a*": -2, "b*": -4, "C*": 4}, "sunlight_absorbed_by_an_opaque_piece_percent": 29, "daylight_through_a_10_nm_film_percent": 27, "width_of_hyperbolic_range_eV": 0.0, "absorption_of_a_small_sphere_in_water_um2_per_um3": {"400 to 700 nm": 22, "700 to 1350 nm": 4.0}, "mean_interband_ε2_from_800_to_2500_nm": 36}, "structure": {"cell": {"a": 4.648, "c": 9.004}, "sites": [["Sr", "1a", 0, 0, 0], ["Sr", "1b", 0, 0, 0.5], ["Au", "1c", 0.5, 0.5, 0], ["Au", "4i", 0, 0.5, 0.2343], ["Zn", "2h", 0.5, 0.5, 0.3598]], "relaxed_in": "r²SCAN", "starting_structure": "a calculated one from the Alexandria database"}, "ground_state": {"method": "r²SCAN", "program": "dft", "energy_above_hull_meV_per_atom": 106, "magnetic_order": "none"}, "notes_on_the_results": {"notes": ["The free electrons' plasma energy is 5.49 eV (5.8 across c and 4.8 along c). The plasmon is given for light polarised across c, where the crystal conducts best. That polarisation's ε₁ first rises through zero at 8.03 eV, but with an ε₂ of 2.2 that is too damped to count as a plasmon. With such a loss a zero counts only if its width is under a fifth of its energy, and this one's width is 4.24 eV. The lowest zero that is sharp, or has little loss, is the plasmon at 10.23 eV.", "Up to 8 eV, the mean ε₂ of the transitions between bands has a local peak of 4.2 at 4.3 eV. For light polarised across c, the ε₂ of the transitions between bands is already over 1 at 0.3 eV, the lowest energy that is looked at, so no onset is given. A clear window, in which it stays under 1 just above the plasmon, is looked for only where the plasmon lies under 5 eV.", "At 633 nm, by axis, ε is −11 + 14i across c and −5.1 + 15i along c. Depending on the polarisation, it reflects 68% across c and 57% along c, a contrast of 11 points.", "Between 0.5 and 5 eV, a small sphere of it in water absorbs with its most prominent peak at 3.37 eV, where its cross-section for each volume is 103 μm² per μm³ and ε is −3.5 + 3.5i for the polarisation that absorbs most. The sphere's plasmon needs ε₁ near −3.5 and a small ε₂.", "From 4.86 eV to 5.79 eV, ε₁ is negative for one polarisation and positive for another, and that is the widest of several such stretches. But to count as hyperbolic it has to be larger in size than ε₂ in both, and no such range is 0.05 eV wide. Within that stretch it comes nearest at 5.12 eV, where ε is −0.67 + 4.0i across c and 0.53 + 4.2i along c."]}, "run_times": {"this_property": ["r²SCAN single point with independent-particle optics (9 atoms, 294 k-points, 147-point k-mesh for the optics, 138 bands, k·p interpolation between the k-points): 51 s on 4 vCPUs (AMD EPYC)."]}}